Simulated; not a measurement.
{"formula": "Mg12In6Al", "space_group": "R-3", "property": "relaxed structure and formation energy", "method": {"name": "r²SCAN", "program": "dft", "known_error": "On alloys and other crystals with few anions or none in our tests, it missed measured formation enthalpies by 0.05 eV per atom and volumes by 1.5% on average. Its competing phases and elements may have used any of our builds. Put on one zero, their energies agreed within 0.13 meV per atom in nine of ten, but about one magnetic run in fifty ended in another state."}, "notes": ["A learned potential took the relaxation's first steps, and DFT finished it. No distortion of lower symmetry was looked for, except any that an order of spins or orbitals brings, so the crystal may be unstable against one.", "The hull is built from a list of measured and predicted phases of these elements, in the same method. Most of those were relaxed by a learned potential and then loosely by DFT, which in a few left the potential's cell as it was.", "The states at the Fermi level are averaged over about 0.1 eV.", "A label such as Mg1 counts that element's sites, in the structure's order.", "The formation energy is relative to hcp Mg, tetragonal In and fcc Al.", "Our list of phases has no other structure of this formula, so none was compared."], "structure": {"cell": {"a": 12.94, "c": 9.229}, "sites": [["Mg", "18f", 0.0475, 0.2358, 0.0772], ["Mg", "18f", 0.0591, 0.2361, 0.4216], ["In", "18f", 0.0497, 0.2147, 0.7487], ["Al", "3a", 0, 0, 0]], "relaxed_in": "r²SCAN", "before_relaxation": {"source": "a calculated one from the Alexandria database", "space_group": "R-3", "cell": {"a": 13.019, "c": 9.33}, "sites": [["Mg", "18f", 0.0481, 0.2368, 0.0771], ["Mg", "18f", 0.059, 0.236, 0.4218], ["In", "18f", 0.0493, 0.2132, 0.7504], ["Al", "3a", 0, 0, 0]]}}, "values": {"formation_energy_eV_per_atom": -0.021, "energy_above_hull_meV_per_atom": 102, "cohesive_energy_eV_per_atom": 2.05, "band_gap_eV": 0.0, "states_at_fermi_level_per_eV_per_atom": 0.37, "unenhanced_sommerfeld_coefficient_mJ_per_K2_per_mol_of_atoms": 0.87, "density_g_per_cm3": 3.75, "volume_Å3_per_atom": 23.48, "magnetic_order": "none", "dimensions_of_bonding": 3, "is_polar": false, "nearest_neighbours_Å": {"Mg–Al": 2.88, "Mg–Mg": 3.02, "Mg–In": 3.03}, "neighbours": {"Mg1": "1 Al at 2.88 Å, 5 Mg at 3.02 to 3.18 Å and 5 In at 3.05 to 3.28 Å", "Mg2": "6 Mg at 3.02 to 3.18 Å and 4 In (1 at 3.03, 1 at 3.04 and 2 at 3.12 Å)", "In": "9 Mg at 3.03 to 3.28 Å, 1 Al at 3.42 Å and 1 In at 3.43 Å", "Al": "6 Mg at 2.88 Å and 6 In at 3.42 Å [distorted icosahedron]"}, "lowest_mixture_of_other_formulas": [{"formula": "Mg2In", "space_group": "P-62m", "share_of_atoms": 0.947, "formation_energy_eV_per_atom": -0.13, "structure_is_from": "the Materials Project"}, {"formula": "Al", "share_of_atoms": 0.053}], "energy_above_that_mixture_meV_per_atom": 102}, "notes_on_the_results": {"notes": ["No moments survive from a start with parallel spins."]}, "run_times": {"relaxation_and_ground_state": ["The learned potential PET-MAD, first guess at the structure, which DFT may not use (19 atoms): 14 s on 4 vCPUs (AMD EPYC).", "r²SCAN single point (19 atoms, 3×3×3 k-mesh, spin-polarised): 18 s on 4 vCPUs (Intel Xeon).", "r²SCAN single point, 3 runs (19 atoms): from 6 s (100 k-points, light settings) to 12 s (6×6×6 k-mesh) on 16 vCPUs, summing to 26 s.", "r²SCAN relaxation (19 atoms, 100 k-points, 4 steps): 9 s on 16 vCPUs (Intel Xeon).", "r²SCAN single point with band energies (19 atoms, 5×5×5 k-mesh, bands at 97 k-points): 23 s on 16 vCPUs (Intel Xeon).", "Together these used 18 vCPU-minutes."]}}